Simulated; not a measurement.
{"formula": "BaSiO3", "space_group": "P2_12_12_1", "property": "point defect", "of": {"defect": "Al on Si's site"}, "method": {"name": "r²SCAN supercell at one k-point, searched from several starting structures in PBEsol, relaxed in VASP, given its energies by single points in our DFT code, corrected for its size, and set against HSE06's band edges, with VASP's changes of energy in a larger supercell of 160 atoms", "program": "VASP 6.6.1 for the supercells' structures, with our DFT code for their energies, our DFT code for the band edges and the permittivity, and pydefect 0.10.1 for the correction", "known_error": "Twenty-four acceptors' levels were 0.26 eV from measured ones on average, and mostly too deep; formation energies were 0.5 eV off for Schottky and Frenkel pairs, nearly all in halides, and a like calculation of neutral oxygen vacancies was 0.8 eV off; those tests had no larger supercell, with which 21 acceptors' error fell from 0.22 to 0.16 eV. All those tests but the oxygen vacancies' had VASP's energies for the supercells, and not our DFT code's. The cells weren't relaxed again in our DFT code, which would usually change the energies only slightly. A capture's relaxation and emission peak are more sensitive to that."}, "notes": ["Charges from +1 to −1 were calculated, in a supercell of 80 atoms whose images lie 10.8 Å apart. There, at one mean-value k-point, away from Γ, VASP relaxed 20 defect structures with PBEsol, and then, with r²SCAN, the best at each charge that the defect held. A relaxation stops, often at its first step in the second functional, once it is predicted to gain under 4 meV more in the first or 8 meV in the second, and that gain is counted. One that runs out of steps may have up to 50 meV left. The size correction (after Kumagai and Oba) uses a static permittivity of 10.3 to 16.2 by axis.", "The remaining notes are on the crystal's structure and ground state.", "A real form can lie above another if it is made at high pressure or temperature. DFT can also misrank two forms, as r²SCAN puts rutile above anatase, and hcp Co above bcc.", "The gap in r²SCAN is typically 20 to 30% too narrow, by our tests."], "caution": "Some of these results are doubtful; see the notes after them.", "structure": {"cell": {"a": 4.589, "b": 5.618, "c": 12.475}, "sites": [["Ba", "4a", 0.229, 0.1867, 0.1426], ["Si", "4a", 0.1759, 0.8004, 0.9266], ["O", "4a", 0.1771, 0.2794, 0.5434], ["O", "4a", 0.2408, 0.0762, 0.904], ["O", "4a", 0.2436, 0.6141, 0.8329]], "relaxed_in": "r²SCAN", "starting_structure": "a calculated one from the Materials Project"}, "values": {"host_band_gap_eV": 6.38, "stable_charges": [1, 0, -1], "transition_levels": [{"charges": "+1/0", "above_valence_band_eV": 0.91, "below_conduction_band_eV": 5.47}, {"charges": "0/-1", "above_valence_band_eV": 1.42, "below_conduction_band_eV": 4.96}], "formation_energy_with_fermi_level_at_valence_band_top_eV": {"+1": 1.43, "0": 2.34, "-1": 3.76}, "formation_energy_with_fermi_level_in_mid_gap_eV": 0.57, "growth_for_these_energies": {"favours_the_defect": "most", "chemical_potentials_from_elements_at_0_K_eV": {"Al": -6.87, "Si": -7.23}, "in_equilibrium_with": ["O₂ gas at 1000 K and 1 bar", "solid Ba₂SiO₄ from the Materials Project", "solid BaAl₂Si₂O₈ from the Materials Project"]}, "unpaired_electrons": {"+1": 0, "0": 1, "-1": 0}, "capture_of_a_carrier": {"charge_before": 0, "captures": "electron", "zero_phonon_line_eV": 4.96, "relaxation_energy_eV": null, "mean_phonon_energy_meV": null, "huang_rhys_factor": null, "classical_barrier_to_nonradiative_capture_eV": null, "emission_peak_if_radiative_eV": null, "emission_width_at_300_K_eV": null}}, "ground_state": {"method": "r²SCAN", "program": "our DFT code", "energy_above_hull_meV_per_atom": 15, "magnetic_order": "none"}, "notes_on_the_results": {"notes": ["Aligned by the mean electrostatic potential, HSE06's valence-band top lies 0.80 eV below r²SCAN's, and its conduction-band bottom 0.27 eV above r²SCAN's, whose gap is 5.31 eV with the supercell's settings. Unless it is said below, a deep level stays put while those edges move, so its depth changes by that edge's shift.", "The formation energies and levels are from single points in our DFT code with r²SCAN, at the same k-point, on the structures that VASP relaxed: the perfect cell's and the defect's at charges of +1, 0 and −1. The elements' energies are our DFT code's too, as the chemical potentials are. The structures, the spins, the orbitals that decide which states count, the changes in the larger supercell and the relaxation that follows a capture are VASP's. So are r²SCAN's own gap and band edges above, and the energy by which the perfect crystal traps a carrier, which therefore compares only roughly with the energies here.", "With r²SCAN, VASP also relaxed the states that are stable or nearly so in a larger supercell, of 160 atoms whose images lie 14.5 Å apart, and corrected them likewise. That changed their energies by −0.17 eV at +1, −0.01 eV at 0 and −0.03 eV at −1. The results include those changes, while the structures, the relaxation that follows a capture and any other state's energy are the first cell's. Counting from the valence-band top, the first cell alone gave (+1/0) at 0.75 eV; (0/−1) at 1.44 eV. A still larger cell might move (+1/0) by up to as much again, either way.", "At a charge of −1, it has 4 O at 1.72 to 1.78 Å, where Si had 4 O at 1.60 to 1.67 Å. At a charge of 0, with one unpaired electron and 94% of the atoms' spin on two O, it has 4 O at 1.74 Å, where Si had 4 O at 1.60 to 1.67 Å, and one O atom has moved 0.8 Å off its site. At a charge of +1, it has 4 O at 1.69 to 1.76 Å, where Si had 4 O at 1.60 to 1.67 Å, and one O atom has moved 1.3 Å off its site, and two O have formed a bond of 1.58 Å.", "At a charge of 0 the defect can capture an electron from the conduction-band bottom, which frees 4.96 eV. The energy that the atoms then give to phonons is too sensitive to the small forces that were left on the initial structure, so it isn't given, and nor is what follows from it. Any error in HSE06's gap passes into these energies.", "O₂ is taken as no richer than at 1000 K and 1 bar, and all else is at 0 K. With the Fermi level less than 2.62 eV below the conduction-band bottom its energy is below zero, so it would form until it had pushed the Fermi level back.", "By this method, the last hole at a charge of +1 is bound hardly more deeply, if at all, than one that traps itself in the perfect crystal, which gains 0.98 eV with its self-interaction avoided. So it may belong or pass to the host, and that charge may not be stable. This Al has no valence electron left to give once the defect's charge is −1, so at +1 the further holes are on the host's atoms. Only the nearest neighbours are listed, so longer bonds may be left out. HSE06 often makes so wide a gap too narrow, by a few tenths of an eV or, in the widest, by over 2 eV, so levels may lie further from one edge or both than is given, and one just inside the true gap may be missed. The edges' error also passes into the formation energies of charged states, and of those with a shallow or localised carrier.", "The remaining notes are on the crystal's structure and ground state.", "The crystal lies 15 meV per atom above another structure of this formula, one from the Materials Project in space group C2/c."]}, "run_times": {"this_property": ["Our DFT code, r²SCAN single point, 5 runs: from 8 s (20 atoms, 32 k-points) to 57 s (80 atoms, 1 k-point, spin-polarised) on 4 vCPUs, summing to 2.4 min.", "Our DFT code, HSE06 single point with band energies (20 atoms, 18 k-points, bands at 7 k-points): 71 s on 16 vCPUs (AMD EPYC 9R45).", "Our DFT code, r²SCAN single point with band energies (20 atoms, 64 k-points, bands at 4 k-points): 16 s on 4 vCPUs (Intel Xeon 6975P-C).", "Our DFT code, r²SCAN DFPT Γ-point phonons, permittivity and Born charges with their ground state (20 atoms, 32 k-points, further k-points of its own for the field's response): 47 s on 16 vCPUs (AMD EPYC).", "pydefect, finite-size charge corrections, 23 runs: 2 to 5 s each on 4 vCPUs, summing to 61 s.", "Its runs, timed or not, include those on the perfect crystal, and any on an element, but not those behind its hull of competing phases."]}}